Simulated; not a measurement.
{"formula": "La2Se2S", "space_group": "Cmc2_1", "property": "band gap", "method": {"name": "HSE06, without phonons or spin–orbit coupling, but for the values that name the coupling", "program": "dft", "known_error": "In our tests on 150 semiconductors to which it gave 1 to 4 eV, HSE06 missed the measured gap by 0.3 eV on average, and was up to about 1 eV too narrow in ionic ones."}, "notes": ["Coordinates of k are in the reciprocal axes of the conventional cell."], "values": {"band_gap_eV": 1.54, "gap_type": "indirect", "valence_top_at": "Γ", "conduction_bottom_at": "zone-boundary point k = (0, 1, 0)", "least_direct_gap_eV": 1.82, "least_direct_gap_at": "zone-boundary point k = (0, 1, 0)", "band_gap_with_spin_orbit_eV": 1.52}, "structure": {"cell": {"a": 4.279, "b": 17.675, "c": 7.38}, "sites": [["La", "4a", 0, 0.0532, 0], ["La", "4a", 0, 0.3154, 0.029], ["Se", "4a", 0, 0.3082, 0.4695], ["Se", "4a", 0, 0.4671, 0.2047], ["S", "4a", 0, 0.1095, 0.3643]], "relaxed_in": "r²SCAN+rVV10", "starting_structure": "a calculated one from the Alexandria database"}, "ground_state": {"method": "r²SCAN+rVV10", "program": "dft", "energy_above_hull_meV_per_atom": 80, "band_gap_eV": 1.19, "magnetic_order": "none"}, "notes_on_the_results": {"notes": ["The gap with spin–orbit coupling is HSE06's, less the 0.02 eV that the coupling takes from the gap in r²SCAN on this structure."]}, "run_times": {"this_property": ["HSE06 single point (10 atoms, 80 k-points): 30 s on 16 vCPUs (AMD EPYC).", "r²SCAN single point, 2 runs (10 atoms): 16 s (40 k-points) and 25 s (160 k-points) on 4 vCPUs (AMD EPYC).", "r²SCAN single point with band energies, 2 runs (10 atoms, 40 k-points): 16 s (bands at 8 k-points) and 38 s (bands at 62 k-points) on 4 vCPUs (AMD EPYC).", "r²SCAN+SOC single point with band energies (10 atoms, 40 k-points, with a search for the band edges over many further k-points): 66 s on 16 vCPUs (AMD EPYC).", "Together these used 32 vCPU-minutes.", "Of these, the runs added for a study of the band edges with spin–orbit coupling (methods run: r²SCAN, r²SCAN+SOC) used 24 vCPU-minutes.", "A calculation may also rest on runs that weren't added for it."]}}